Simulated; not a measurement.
{"formula": "Ca2GeP2", "space_group": "P2_1/c", "property": "electric field gradients and quadrupole couplings", "method": {"name": "r²SCAN", "program": "dft", "known_error": "In our tests on 74 crystals, 83 quadrupole couplings of various elements lay typically 10% from the measured ones, and within 25% four times in five, though small ones can be far off."}, "notes": ["The gradients are for atoms at rest. Vzz is the tensor's principal value of largest size. A coupling is the size of eQVzz/h, for the isotope's tabulated quadrupole moment Q (Stone, IAEA, INDC(NDS)-0833, 2021). A site's number counts its element's sites in the structure's order."], "values": {"sites": {"Ca1": {"Vzz_1e21_V_per_m2": -0.52, "asymmetry": 0.72, "Vzz_axis": "towards a neighbouring P", "isotope": "43Ca", "quadrupole_coupling_size_MHz": 0.516, "highest_NQR_line_MHz": 0.105}, "Ca2": {"Vzz_1e21_V_per_m2": 0.91, "asymmetry": 0.31, "Vzz_axis": "at 26° to its shortest bond (to P)", "isotope": "43Ca", "quadrupole_coupling_size_MHz": 0.898, "highest_NQR_line_MHz": 0.19}, "Ge": {"Vzz_1e21_V_per_m2": 13.5, "asymmetry": 0.45, "isotope": "73Ge", "quadrupole_coupling_size_MHz": 63.7, "highest_NQR_line_MHz": 10.4}, "P1": {"Vzz_1e21_V_per_m2": 8.32, "asymmetry": 0.38}, "P2": {"Vzz_1e21_V_per_m2": 6.65, "asymmetry": 0.33}}}, "structure": {"cell": {"a": 7.909, "b": 8.631, "c": 6.909, "beta": 105.41}, "sites": [["Ca", "4e", 0.0033, 0.1327, 0.2544], ["Ca", "4e", 0.4636, 0.6641, 0.0975], ["Ge", "4e", 0.3517, 0.0461, 0.9842], ["P", "4e", 0.2237, 0.6113, 0.6703], ["P", "4e", 0.2432, 0.1148, 0.6565]], "relaxed_in": "r²SCAN", "starting_structure": "a guess, made by putting other elements into another crystal's structure, and relaxing or resizing it with learned potentials"}, "ground_state": {"method": "r²SCAN", "program": "dft", "energy_above_hull_meV_per_atom": 60, "magnetic_order": "none"}, "notes_on_the_results": {"notes": ["The remaining notes are on the crystal's structure and ground state.", "At its size, the gap in r²SCAN is typically 20 to 40% too narrow, by our tests, and can be under half the real one."]}, "run_times": {"this_property": ["r²SCAN single point with electric field gradients (20 atoms, 90 k-points): 10 s on 16 vCPUs (AMD EPYC)."]}}